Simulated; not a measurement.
{"film": "amorphous InGaZnO₄", "defect": "one added H", "method": "Plane-wave PAW DFT in VASP 6.6.1, with the potentials In_d, Ga_d_GW, Zn, O and H, at 450 eV, in a periodic amorphous cell of about 72 metal atoms, made self-consistent at the one k-point (¼, ¼, ¼). Each run begins with a rough one in PBEsol, which in a charged cell gives a BRMIX warning, as it starts from neutral atoms. Every run is a single point at a structure that r²SCAN relaxed in our DFT code, in a cell that a learned potential had quenched. A defect's structure is a minimum from a search about one site. It needn't be the lowest there, nor its charge the stable one. The cell has one defect for about 100 O, and a uniform background cancels any charge. Its O are matched to the perfect film's by the least movement, which also names any vacant site, and a distance from the defect is from the nearest of that site and its H. r²SCAN and LAK are meta-GGAs, and HSE06 is a screened hybrid. A shift is a core electron's binding energy, as XPS sees it, less its element's mean in the perfect cell. An initial-state shift has no hole, and is that of the depth of r²SCAN's 1s level, for the metals too. A shift with the hole comes from the cost in total energy of taking an electron from one atom's O 1s, In 3d, Ga 2p or Zn 2p shell and out of the cell, while the valence electrons relax, without spin, and the atoms and the other core electrons are held. That cost less the 1s level's depth is set against its mean over eight O, or two atoms of that metal, drawn at random from the perfect cell, and the difference is added to the initial-state shift. A defect's cell is aligned with the perfect one on the levels of the half of the atoms that lie furthest from the defect. The atoms described are any hydroxyl's O, the nearest metal to any H on metal and, where electrons are trapped, the nearby metal or pair of metals whose spheres gain most s electrons in r²SCAN. Beside an H, those must also match the metals that hold the electrons in our DFT code. If that leaves no O or no metal, the most changed one is added, which is that within 4 Å whose 1s level the defect moves most, up or down. In, Ga and Zn count as bonded to O within 2.65, 2.35 and 2.5 Å, and to H within 2.45, 2.2 and 2.25, and H to O within 1.3.", "film's_making": "The film is modelled by 8 cubic, periodic and stoichiometric cells of 168 atoms, with no surface and no hydrogen of their own. A learned potential cooled each from a melt, at 10 K/ps from 1,900 to 700 K, at no pressure. r²SCAN relaxed the cells to zero pressure, though a cube keeps a shear stress of about 1 GPa, and aged them: it put a vacancy (neutral, and +2) or a proton at each O, or a hydride beside each metal atom, relaxed, undid that and relaxed again, and kept any form that was over 0.04 eV lower with no O–O or metal–metal bond. A wider search can still find lower ones. A sputtered or ALD film isn't made so, and its structure may differ.", "known_errors": "An initial-state shift can have the wrong sign beside a defect: in our first 450 or so defects, r²SCAN's hole added 0.4 to 1.0 eV at a hydroxyl, and took 0.3 to 1.0 eV from a metal with trapped electrons, 0.2 ± 0.1 from a hydride's metal and 0.1 ± 0.2 from an O beside a vacancy. Beside a charged defect that was alone, with no free carriers, the shifts would be roughly 0.2 eV higher for each positive charge and lower for each negative one, which can be 100% of them, and that isn't added. The few drawn atoms leave the zero of the shifts with a hole unsure by about 0.04 eV, or 8% of a shift of 0.5 eV. In five defects' cells, a cutoff of 600 eV or four k-points moved r²SCAN's shifts by at most 0.01 eV, or 2% of their mean size. Between gases, such shifts were within about 5% of those of PySCF with all electrons, though each metal had only two or three gases. No larger cell was tried, and no second code has repeated a film.", "lab_check": "Against hydroxyls' measured O 1s shifts in eight crystalline hydroxides and oxyhydroxides, r²SCAN's were 14% (0.16 eV) off on average, mostly too small, which passes our bar of 25%. LAK's and HSE06's were 12% off. In amorphous InGaZnO₄, ZnGa₂O₄ and ZnAl₂O₄, seven separations of O 1s from a metal's line, less the same in that metal's own oxide, were 92% (0.23 eV) off in r²SCAN, which misses that bar, though the sources themselves scatter by 0.1 to 0.3 eV. The shifts of metal–metal bonds in GaSe and InSe had the right sign and were 33% too small, but are too few for a test. No shift at a vacancy or a hydride was checked.", "series": "XPS shifts: added H atoms in amorphous InGaZnO₄", "cell": {"name": "cell 8, site 101", "atoms_with_no_defect": "In24 Ga24 Zn24 O96", "side_Å": 12.92, "film's_density_g/cm³": 5.84}, "charge": "+1", "hydrogen_is": "a hydroxyl", "atoms_within_4_Å_of_the_defect_or_described_below,_by_their_numbers_in_this_cell,_xyz_in_Å": "H 168: 0.00 0.00 0.00; O 101: -0.96 0.18 0.18; O 150: 1.55 -0.81 0.32; Zn 69: -1.07 -1.20 1.71; Ga 40: -2.00 -0.17 -1.34; Zn 59: -0.79 2.68 0.15; O 115: -0.82 -2.86 0.53; In 21: 1.12 -2.79 -0.43; O 80: -1.00 -0.11 -2.88; O 143: -0.29 2.58 -1.67; Ga 46: 3.03 -0.16 -0.55; O 116: 0.46 2.67 1.67; Zn 67: 2.09 -0.93 2.27; O 133: -1.29 0.32 3.14; O 96: 0.46 -1.59 3.10; Zn 62: 0.21 1.54 3.22; O 147: 0.56 -2.51 -2.51; O 74: -2.89 1.39 -1.67; Zn 48: 2.44 2.25 1.68; O 117: 3.42 1.50 0.18; O 119: -3.18 -1.61 -1.38; O 162: 3.05 -0.24 -2.41; O 131: 2.26 0.90 3.12; O 83: -2.95 -2.02 1.71", "about_this_form": ["This form is a minimum in r²SCAN, but not in HSE06. Relaxing it in HSE06 in our DFT code led to another structure, with a move of 0.6 Å and a formation energy about 0.1 eV lower. All values here, HSE06's included, are at r²SCAN's structure.", "A wider search in r²SCAN has since found a lower form at this site and charge.", "The perfect film here is a lower form of the cell, to which the search for this defect led, though the drawn atoms are the first form's.", "The film doesn't go back once this defect is undone, so its changes include a lasting rearrangement."], "atoms": [{"line": "O 1s of atom 101", "is": "a hydroxyl's O", "neighbours_(and_how_many_O_each_metal_has)": "Ga at 1.88 Å (4 O), Zn at 2.06 Å (5 O); H at 0.992 Å", "from_the_defect_Å": 0.99, "in_the_perfect_film": "Ga at 1.82 Å (4 O), Zn at 1.96 Å (5 O), Zn at 1.98 Å (4 O)", "moved_from_there_Å": 0.53, "initial-state_shift_in_r²SCAN_eV": 1.09, "of_which_the_change_from_the_perfect_film_eV": 1.56, "shift_with_the_hole_eV": {"r²SCAN": 1.68, "LAK": 1.78, "HSE06": 1.7}}, {"line": "Zn 2p of atom 59", "is": "the most changed metal within 4 Å", "neighbours": "O at 1.90, 1.96 and 1.98 Å; nearest metal Zn at 3.14 Å", "from_the_defect_Å": 2.8, "in_the_perfect_film": "O at 1.96, 1.98, 1.98 and 2.25 Å; nearest metal Ga at 3.23 Å", "moved_from_there_Å": 0.44, "initial-state_shift_in_r²SCAN_eV": 0.45, "of_which_the_change_from_the_perfect_film_eV": 0.42, "shift_with_the_hole_eV": {"r²SCAN": 0.62, "LAK": 0.63, "HSE06": 0.71}}], "other_atoms_within_4_Å": {"columns": "the atom (and its neighbours), its distance from the defect in Å, its initial-state shift in r²SCAN, and the change in that from the perfect film, in eV", "rows": ["O 150 (InGaZn) 1.78 0.36 0.34", "Zn 69 (5 O) 2.34 0.14 0.33", "Ga 40 (4 O) 2.42 0.10 0.36", "O 115 (In3Zn) 3.02 -0.03 0.09", "In 21 (6 O) 3.04 -0.30 0.09", "O 80 (In2Ga) 3.05 -0.33 0.20", "O 143 (InGaZn) 3.09 0.07 0.14", "Ga 46 (4 O) 3.09 0.02 0.04", "O 116 (InZn3) 3.18 0.32 0.17", "Zn 67 (4 O) 3.23 0.16 0.14", "O 133 (GaZn3) 3.41 0.38 0.13", "O 96 (Zn4) 3.52 -0.01 0.21", "Zn 62 (4 O) 3.58 0.43 0.05", "O 147 (In2Ga) 3.60 -0.04 0.12", "O 74 (In2Ga) 3.62 -0.32 0.10", "Zn 48 (4 O) 3.72 0.11 0.08", "O 117 (Ga2Zn) 3.74 0.50 0.04", "O 119 (InGa2) 3.83 0.60 0.16", "O 162 (InGa2) 3.89 0.41 -0.15", "O 131 (Zn5) 3.95 0.29 0.04", "O 83 (InGaZn2) 3.96 0.17 0.19"]}, "initial-state_shifts_in_r²SCAN_of_the_cell's_95_O_other_than_a_hydroxyl's": {"mean_change_from_the_perfect_film_of_the_14_within_4_Å_eV": 0.13, "greatest_eV": {"here": 0.91, "at_the_same_sites_in_the_perfect_film": 0.99}, "number_over_+0.8_eV": {"here": 1, "at_the_same_sites_in_the_perfect_film": 3}}, "rough_addition_to_the_shifts_beside_the_defect_if_it_were_alone,_with_no_background_or_free_carriers,_as_a_point_charge_in_the_film's_calculated_static_permittivity_eV": 0.2, "mean_seconds_for_one_hole_on_16_vCPUs,_with_the_last_two_starting_from_r²SCAN's_orbitals": {"the start in PBEsol": 279, "r²SCAN": 458, "LAK": 514, "HSE06": 2950}, "run_times": ["r²SCAN ground state, with core levels and field gradients, in VASP, 2 runs (168 to 169 atoms): 638 to 870 s each on 16 vCPUs (AMD EPYC).", "single points with a core hole in r²SCAN, then LAK, then HSE06, in VASP, 2 runs (169 atoms): 4,183 to 4,222 s each on 16 vCPUs (AMD EPYC).", "LAK ground state, with core levels and field gradients, in VASP (169 atoms): 734 s on 16 vCPUs (AMD EPYC).", "HSE06 ground state, with core levels and field gradients, in VASP (169 atoms): 3,730 s on 16 vCPUs (AMD EPYC)."]}